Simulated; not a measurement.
{"formula": "YInO3", "space_group": "P6_3cm", "property": "the electronic and static permittivities, Born charges and optical vibrations at Γ", "method": {"name": "the dielectric response, starting from the crystal as relaxed in revPBE+D3", "program": "our DFT code", "run_in": "revPBE+D3", "as_run": ["Our DFT code calculated the response to a field and the vibrations at Γ by perturbation theory in revPBE+D3, for the relaxed crystal."], "by_quantity": ["birefringence: revPBE+D3, of the electrons alone, at long wavelengths; in size", "refractive index: revPBE+D3, of the electrons alone, at long wavelengths"], "in_general": "Perturbation theory gives the electronic permittivity and, except in most magnets, the Born charges. Where it can't take the ground state's functional, another stands in. Harmonic vibrations give the ions' part. Against measurements, r²SCAN's electronic permittivity was typically 5% off (HSE06's 2%), at worst 31% high or 66% low, and the top frequency 3%. Across 120 crystals, r²SCAN's static permittivity was typically 4% off below 20, and 21% above. Our DFT code gives the electrons' response and force constants. A repeat uses VASP. Our own scripts take slopes where runs give only forces or Berry phases, impose symmetry and sum rules, find the modes, and apply Gonze and Lee's formulas."}, "notes": ["Our DFT code calculated the response to a field and the vibrations at Γ by perturbation theory in revPBE+D3, for the relaxed crystal."], "structure": {"cell": {"a": 6.306, "c": 12.324}, "sites": [["Y", "2a", 0, 0, 0], ["Y", "4b", "1/3", "2/3", 0.0354], ["In", "6c", 0.3334, 0, 0.2701], ["O", "2a", 0, 0, 0.3037], ["O", "4b", "1/3", "2/3", 0.2401], ["O", "6c", 0.3045, 0, 0.0982], ["O", "6c", 0.3642, 0, 0.4399]], "relaxed_in": "revPBE+D3", "starting_structure": "a measured one from the Crystallography Open Database"}, "values": {"electronic_permittivity": 4.4, "static_permittivity": 13.7, "refractive_index": 2.097, "birefringence": 0.044, "lowest_optical_vibration_at_Γ_in_cm⁻¹": 71, "highest_vibration_at_Γ_without_the_longitudinal_shift_in_cm⁻¹": 620, "highest_vibration_at_Γ_with_the_longitudinal_shift_in_cm⁻¹": 628}, "notes_on_the_results": {"notes": ["Electronic permittivity ε∞, with the ions held: 4.34 in the plane of a and b and 4.52 along c, with a mean of 4.40. Well below the gap and above the vibrations, the mean gives a refractive index of 2.097, and the birefringence is 0.044, with the higher index for a field along c.", "Born charges in e, as means over directions, with their range over an element's sites: Y +3.78 to +3.79, In +3.09, O −2.37 to −2.16.", "Static permittivity, with the ions free and the cell held: 13.9 in the plane of a and b and 13.2 along c, with a mean of 13.7. Of the 9.27 that the ions add to the mean, 5.23 comes from the vibration at 272 cm⁻¹ (kinetic energy 80% O and 16% Y) and 0.91 from that at 316 cm⁻¹ (60% O and 35% In). The lowest vibration that adds 0.1 or more is at 154 cm⁻¹ (96% Y), and adds 0.15. The polar vibrations' mean frequency, weighted by what each adds and taken over inverse squares, is 274 cm⁻¹.", "Optical vibrations at Γ, without the longitudinal shift, run from 71 to 620 cm⁻¹, and number 87. The lowest one's kinetic energy is 62% In, 26% Y and 12% O, and the highest one's 91% O. With the field that a long polar wave brings, the highest frequency in any direction is 628 cm⁻¹."]}, "run_times": {"this_calculation": ["Our DFT code, revPBE+D3 DFPT Γ-point phonons, permittivity and Born charges with their ground state (30 atoms, 75 k-points, further k-points of its own for the field's response): 2.6 min on 16 vCPUs (AMD EPYC)."]}}